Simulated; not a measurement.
{"formula": "CoSe2", "space_group": "P-3m1", "property": "relaxed structure and formation energy", "method": {"name": "r²SCAN+rVV10", "program": "dft", "known_error": "On layered crystals in our tests, it missed measured formation enthalpies by 0.08 eV per atom and volumes by 1.9% on average. Its competing phases and elements may have used any of our builds. Put on one zero, their energies agreed within 0.13 meV per atom in nine of ten, but about one magnetic run in fifty ended in another state."}, "notes": ["A learned potential took the relaxation's first steps, and DFT finished it. No distortion of lower symmetry was looked for, except any that an order of spins or orbitals brings, so the crystal may be unstable against one.", "The hull is built from a list of measured and predicted phases of these elements, in the same method. Most of those were relaxed by a learned potential and then loosely by DFT, which in a few left the potential's cell as it was.", "In our tests the cohesive energies of 22 transition metals missed by 0.4 eV per atom on average, and a compound carries its elements' errors in proportion.", "The states at the Fermi level are averaged over about 0.1 eV."], "values": {"formation_energy_eV_per_atom": -0.308, "energy_above_hull_meV_per_atom": 55, "cohesive_energy_eV_per_atom": 3.77, "band_gap_eV": 0.0, "states_at_fermi_level_per_eV_per_atom": 0.55, "unenhanced_sommerfeld_coefficient_mJ_per_K2_per_mol_of_atoms": 1.29, "density_g_per_cm3": 6.77, "volume_Å3_per_atom": 17.74, "magnetic_order": "none", "dimensions_of_bonding": 2, "is_polar": false, "nearest_neighbours_Å": {"Co–Se": 2.35}, "neighbours": {"Co": "6 Se at 2.35 Å [CoSe₆ octahedron, angles 86 to 94°]", "Se": "3 Co at 2.35 Å"}, "shortest_distances_of_other_pairs_Å": {"Co–Co": 3.45}, "lowest_mixture_of_other_formulas": [{"formula": "Co3Se8", "space_group": "R-3", "share_of_atoms": 0.524, "formation_energy_eV_per_atom": -0.296, "structure_is_by_analogy": true}, {"formula": "Co2Se3", "space_group": "P-31c", "share_of_atoms": 0.476, "formation_energy_eV_per_atom": -0.341, "structure_is_from": "OQMD"}], "energy_above_that_mixture_meV_per_atom": 9}, "measured": ["Measured on CoSe2 (pyrite, Pa-3): Sommerfeld coefficient 6 mJ/(K²·mol of atoms) (single crystal).", "Measured on CoSe2 (phase not stated): Sommerfeld coefficient 3.67 mJ/(K²·mol of atoms) (polycrystal).", "Measured on CoSe2 (Pa-3): band gap 0 eV (a metal, no gap).", "Measured on CoSe2 (pyrite, Pa-3): band gap 0 eV (a metal, no gap).", "Measured on CoSe2 (trogtalite, Pa-3): density 7.162 g/cm³ (298 K, X-ray cell volume).", "Measured on CoSe2 (trogtalite, Pa-3): density 7.12 g/cm³ (calculated from X-ray cell).", "Measured on CoSe2 (Pa-3): density 7.1618 g/cm³ (300 K).", "Measured on CoSe2 (phase not stated): formation enthalpy -118.4 kJ/mol (298.15 K, direct synthesis calorimetry).", "Measured on CoSe2 (phase not stated): formation enthalpy -105.5 kJ/mol (298 K).", "Measured on CoSe2 (Pa-3): formation enthalpy -92.5 kJ/mol, or -0.32 eV/atom (298.15 K, from cell measurements at 343 to 431 K, electrochemical cell).", "Measured on CoSe2 (Pa-3): volume 16.76 Å³/atom (diffraction)."], "structure": {"cell": {"a": 3.449, "c": 5.168}, "sites": [["Co", "1a", 0, 0, 0], ["Se", "2d", "1/3", "2/3", 0.2429]], "relaxed_in": "r²SCAN+rVV10", "before_relaxation": {"source": "a calculated one from the Alexandria database", "space_group": "P-3m1", "cell": {"a": 3.486, "c": 5.236}, "sites": [["Co", "1a", 0, 0, 0], ["Se", "2d", "1/3", "2/3", 0.2403]]}}, "notes_on_the_results": {"notes": ["Through its 6 Se, Co shares edges with 6 Co.", "The strongest bonds, judged by their lengths, form layers, and the shortest contact between those is Se–Se at 3.32 Å.", "The formation energy is relative to ferromagnetic fcc Co (lower in r²SCAN+rVV10 than its usual form) and trigonal Se.", "The crystal lies 55 meV per atom above another structure of this formula, one from the Materials Project in space group Pnnm. That structure has a formation energy of −0.363 eV per atom and 17.2 Å³ per atom, and is listed with 6 atoms in its primitive cell. On its own mesh of k-points, that structure's gap is zero in r²SCAN+rVV10 (a full calculation may find another magnetic order, and a gap that differs by about 1 eV). The Materials Project or the COD lists a sample in that space group.", "No lower state came from starting with parallel or opposed spins."]}, "run_times": {"relaxation_and_ground_state": ["The learned potential PET-OMat, first guess at the structure, which DFT may not use (3 atoms): 7 s on 4 vCPUs (AMD EPYC).", "r²SCAN+rVV10 single point, 10 runs: from 6 s (3 atoms, 700 k-points, light settings) to 14 s (6 atoms, 400 k-points, spin-polarised, light settings) on 4 vCPUs (Intel Xeon), summing to 95 s.", "r²SCAN+rVV10 single point, 4 runs (6 atoms, spin-polarised, light settings): from 6 s (400 k-points) to 8 s (350 k-points) on 16 vCPUs (Intel Xeon), summing to 28 s.", "r²SCAN+rVV10 relaxation (3 atoms, 864 k-points, 7 steps): 17 s on 4 vCPUs (Intel Xeon).", "r²SCAN+rVV10 relaxation (3 atoms, 4,500 k-points, 6 steps): 15 s on 16 vCPUs (Intel Xeon).", "r²SCAN+rVV10 single point with band energies (3 atoms, 972 k-points, bands at 439 k-points): 12 s on 4 vCPUs (Intel Xeon).", "Together these used 20 vCPU-minutes."]}}